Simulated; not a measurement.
{"film": "amorphous In–Zn oxide (In:Zn = 5:1)", "defect": "an oxygen vacancy", "method": "Plane-wave PAW DFT in VASP 6.6.1, with the potentials In_d, Ga_d_GW, Zn, O and H, at 450 eV, in a periodic amorphous cell of about 72 metal atoms, made self-consistent at the one k-point (¼, ¼, ¼). Each run begins with a rough one in PBEsol, which in a charged cell gives a BRMIX warning, as it starts from neutral atoms. Every run is a single point at a structure that r²SCAN relaxed in our DFT code, in a cell that a learned potential had quenched. A defect's structure is a minimum from a search about one site. It needn't be the lowest there, nor its charge the stable one. The cell has one defect for about 100 O, and a uniform background cancels any charge. Its O are matched to the perfect film's by the least movement, which also names any vacant site, and a distance from the defect is from the nearest of that site and its H. r²SCAN and LAK are meta-GGAs, and HSE06 is a screened hybrid. A hyperfine coupling, as ESR or ENDOR sees it, is between the cell's one unpaired electron and a nucleus, with the atoms at rest, scalar relativity and no spin–orbit coupling. It has an isotropic (Fermi contact) part and a dipolar one, and its principal values include both. The core's polarisation is included for O, and left out for the metals. The nuclear g-factors are 5.586 for ¹H, −0.758 for ¹⁷O, 1.231 for ¹¹⁵In, 1.344 for ⁶⁹Ga and 0.350 for ⁶⁷Zn, from PySCF's table. An atom's spin is that within its own sphere, so the atoms' spins add up to less than one, and H's small sphere holds only about 37% of a neutral H atom's. The spread is the share of the atoms over which the spin lies, by the participation ratio of their spins' sizes. The pattern's standard deviation is that in field of all the ESR lines together, resolved splittings included, from the couplings of all the cell's In, Ga and H, taken as those isotopes, over all directions, at a g of 2 and in a much greater field. It isn't one line's width, and where one nucleus gives most of it, ESR may see separate lines. In, Ga and Zn count as bonded to O within 2.65, 2.35 and 2.5 Å, and to H within 2.45, 2.2 and 2.25, and H to O within 1.3.", "film's_making": "The film is modelled by 7 cubic, periodic and stoichiometric cells of 174 atoms, with no surface and no hydrogen of their own. A learned potential cooled each from a melt, at 30 K/ps from 1,900 to 700 K, at no pressure. Most compositions were cooled more slowly, but those like this one then tend to crystallise. 1 more of this film's cells was dropped for beginning to crystallise. r²SCAN relaxed the cells to zero pressure, though a cube keeps a shear stress of about 1 GPa, and aged them: it put a vacancy (neutral, and +2) or a proton at each O, or a hydride beside each metal atom, relaxed, undid that and relaxed again, and kept any form that was over 0.04 eV lower with no O–O or metal–metal bond. A wider search can still find lower ones. A sputtered or ALD film isn't made so, and its structure may differ.", "known_errors": "Such a form is almost never the stable one, and many sites have none. Of about 2,100, 99% lay over the mean of the two neighbouring charges in HSE06, and a neutral H atom by 1.7 to 3.2 eV. In eight small radicals in r²SCAN, each element's largest principal values were on average within 3% of those of PySCF with all electrons. In another, whose spin lies in a p orbital of O, r²SCAN's isotropic part there was 50% too large, and HSE06's 4%. At a Zn with spin in its d shell, the core's term that is left out can exceed the isotropic coupling. In six defects' cells in r²SCAN, four k-points moved the largest isotropic coupling by at most 3%, though in three the gap closed, so a larger cell, which wasn't tried, might not hold the electron so. LAK's and HSE06's values are at r²SCAN's structure, and would differ at their own. No second code has repeated a film.", "lab_check": "Against the largest principal values at ten nuclei, of interstitial Zn in ZnSe, H in CaF₂, muonium in MgO and the radicals ZnH, GaO and InO, HSE06's median miss was 5%, with eight within 30%, which passes our bars of 15% and three quarters. r²SCAN's was 5%, and LAK's 6%. But the only Ga and In among them, in GaO and InO, were 46 and 68% too small in HSE06, 30 and 44% in r²SCAN, and 10 and 12% in LAK. We found no measured coupling of a vacancy, or in a film.", "series": "Hyperfine couplings: oxygen vacancies in amorphous In–Zn oxide (In:Zn = 5:1)", "cell": {"name": "cell 4, site 150", "atoms_with_no_defect": "In60 Zn12 O102", "side_Å": 13.25, "film's_density_g/cm³": 6.63}, "charge": "+1", "metals_about_the_vacant_site_in_the_perfect_film": "In3", "atoms_within_4_Å_of_the_defect_or_described_below,_by_their_numbers_in_this_cell,_xyz_in_Å": "the vacant site: 0.00 0.00 0.00; In 51: 0.40 0.00 -1.74; In 1: -1.60 -0.96 0.82; In 42: 1.56 -0.26 1.48; O 130: -0.45 -0.66 2.64; O 129: 1.17 1.67 2.07; O 166: -2.86 0.65 0.41; O 119: -0.96 -2.81 0.13; O 111: -1.24 0.85 -2.69; O 75: 1.77 -2.29 1.04; O 154: 0.77 2.99 -0.25; O 168: 0.80 -2.06 -2.26; O 80: 3.15 0.66 0.39; O 161: 1.91 0.98 -2.62; In 19: 0.94 -3.47 -0.53; In 2: -2.86 1.65 -1.51; Zn 65: -0.62 3.60 0.84; In 23: -0.33 1.42 3.51; In 27: 2.61 2.81 0.92; In 39: 2.64 -2.68 -3.19", "electrons": "one more than O²⁻, OH⁻, H⁻ and H₂ need", "spin's_spread": {"r²SCAN": 0.06, "LAK": 0.056, "HSE06": 0.049}, "atom_with_the_most_spin_in_its_sphere": {"r²SCAN": "In 51", "LAK": "In 51", "HSE06": "In 51"}, "nuclei,_which_are_any_H_and_the_atoms_with_the_most_spin_or_contact_density": [{"nucleus": "¹¹⁵In of atom 51", "neighbours": "O at 2.01, 2.07 and 2.17 Å; nearest metal Zn at 3.36 Å", "from_the_defect_Å": 1.79, "in_the_perfect_film": "O at 2.00, 2.02, 2.06 and 2.13 Å; nearest metal Zn at 3.27 Å", "moved_from_there_Å": 0.23, "spin_in_s,_p_and_d": {"r²SCAN": "0.084 0.082 0.003", "LAK": "0.091 0.092 0.000", "HSE06": "0.099 0.083 0.005"}, "isotropic_coupling_MHz": {"r²SCAN": 2552, "LAK": 2628, "HSE06": 2742}, "principal_values_MHz": {"r²SCAN": [2467, 2468, 2723], "LAK": [2535, 2536, 2813], "HSE06": [2648, 2650, 2927]}}, {"nucleus": "¹⁷O of atom 111", "neighbours_(and_how_many_O_each_metal_has)": "In at 2.07 Å (3 O), In at 2.16 Å (6 O), In at 2.28 Å (6 O), In at 2.36 Å (6 O)", "from_the_defect_Å": 3.08, "in_the_perfect_film": "In at 2.06 Å (4 O), In at 2.16 Å (6 O), In at 2.25 Å (6 O), In at 2.32 Å (6 O)", "moved_from_there_Å": 0.08, "spin_in_s,_p_and_d": {"r²SCAN": "0.003 0.062 0.000", "LAK": "0.003 0.064 0.000", "HSE06": "0.004 0.062 0.000"}, "isotropic_coupling_MHz": {"r²SCAN": -26.5, "LAK": -29.0, "HSE06": -26.6}, "principal_values_MHz": {"r²SCAN": [-14.5, -14.6, -50.4], "LAK": [-17.3, -17.5, -52.0], "HSE06": [-14.4, -14.6, -50.9]}}, {"nucleus": "¹⁷O of atom 119", "neighbours_(and_how_many_O_each_metal_has)": "In at 2.08 Å (4 O), In at 2.12 Å (6 O), Zn at 2.24 Å (5 O), In at 2.25 Å (6 O)", "from_the_defect_Å": 2.97, "in_the_perfect_film": "In at 2.11 Å (6 O), Zn at 2.14 Å (5 O), In at 2.15 Å (5 O), In at 2.20 Å (6 O)", "moved_from_there_Å": 0.11, "spin_in_s,_p_and_d": {"r²SCAN": "0.003 0.058 0.000", "LAK": "0.003 0.059 0.000", "HSE06": "0.003 0.055 0.000"}, "isotropic_coupling_MHz": {"r²SCAN": -22.9, "LAK": -25.3, "HSE06": -23.2}, "principal_values_MHz": {"r²SCAN": [-11.7, -11.9, -45.1], "LAK": [-14.4, -14.7, -46.7], "HSE06": [-12.3, -12.4, -44.8]}}, {"nucleus": "¹¹⁵In of atom 1", "neighbours": "O at 2.04, 2.08, 2.08 and 2.17 Å; nearest metal Zn at 3.04 Å", "from_the_defect_Å": 2.03, "in_the_perfect_film": "O at 2.04, 2.05, 2.15, 2.17 and 2.23 Å; nearest metal Zn at 3.03 Å", "moved_from_there_Å": 0.06, "spin_in_s,_p_and_d": {"r²SCAN": "0.007 0.011 0.012", "LAK": "0.005 0.011 0.012", "HSE06": "0.008 0.012 0.011"}, "isotropic_coupling_MHz": {"r²SCAN": 198, "LAK": 133, "HSE06": 210}, "principal_values_MHz": {"r²SCAN": [174, 180, 241], "LAK": [108, 112, 180], "HSE06": [184, 188, 258]}}, {"nucleus": "¹¹⁵In of atom 42", "neighbours": "O at 2.06, 2.09, 2.13, 2.16 and 2.35 Å; nearest metal In at 3.24 Å", "from_the_defect_Å": 2.16, "in_the_perfect_film": "O at 2.10, 2.11, 2.14, 2.14, 2.23 and 2.44 Å; nearest metal In at 3.21 Å", "moved_from_there_Å": 0.08, "spin_in_s,_p_and_d": {"r²SCAN": "-0.001 0.007 0.010", "LAK": "-0.003 0.006 0.010", "HSE06": "0.000 0.008 0.009"}, "isotropic_coupling_MHz": {"r²SCAN": -28.2, "LAK": -78.1, "HSE06": -1.0}, "principal_values_MHz": {"r²SCAN": [0.9, -40.3, -45.0], "LAK": [-47.0, -91.4, -95.8], "HSE06": [-15.5, -19.7, 32.3]}}, {"nucleus": "¹¹⁵In of atom 39", "neighbours": "O at 2.15, 2.18, 2.19, 2.23, 2.29 and 2.45 Å; nearest metal Zn at 3.09 Å", "from_the_defect_Å": 4.93, "in_the_perfect_film": "O at 2.14, 2.19, 2.20, 2.23, 2.26 and 2.46 Å; nearest metal Zn at 3.13 Å", "moved_from_there_Å": 0.03, "spin_in_s,_p_and_d": {"r²SCAN": "0.001 0.001 0.001", "LAK": "0.001 0.001 0.001", "HSE06": "0.001 0.001 0.001"}, "isotropic_coupling_MHz": {"r²SCAN": 29.9, "LAK": 21.9, "HSE06": 31.1}, "principal_values_MHz": {"r²SCAN": [28.3, 28.5, 33.0], "LAK": [20.2, 20.4, 25.1], "HSE06": [29.3, 29.5, 34.4]}}], "ESR_pattern's_standard_deviation_mT": {"whole": {"r²SCAN": 263.1, "LAK": 270.6, "HSE06": 282.5}, "without_the_nucleus_that_adds_most": {"r²SCAN": 21.8, "LAK": 17.4, "HSE06": 22.8}}, "run_times": ["r²SCAN single point with spin, and hyperfine couplings, in VASP (173 atoms): 2,208 s on 16 vCPUs (AMD EPYC).", "LAK single point with spin, and hyperfine couplings, in VASP (173 atoms): 1,796 s on 16 vCPUs (Intel Xeon).", "HSE06 single point with spin, and hyperfine couplings, in VASP (173 atoms): 3,590 s on 32 vCPUs (AMD EPYC)."]}